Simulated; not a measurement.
{"defect": "a dangling bond on Si, backed by two Si and one Ge (a centre of the Pb family)", "passivant": "NH₂", "place": "0.9 Å into the Si₀.₅Ge₀.₅ from interface 1, strained Si₀.₅Ge₀.₅(001) under SiO₂", "stack": "SiO₂ on strained Si₀.₅Ge₀.₅(001)", "series": ["one dangling bond's passivants (at H106, a dangling bond on Si, backed by two Si and one Ge (a centre of the Pb family)) in a stack of SiO₂ on strained Si₀.₅Ge₀.₅(001), by the passivant", "NH₂ on the dangling bonds in a stack of SiO₂ on strained Si₀.₅Ge₀.₅(001)", "NH₂, at the dangling bond that H106 leaves in a stack of SiO₂ on Si(001) (model 3), and in stacks of the same bonding, by the channel's share of Ge"], "model": "The clean cell has 208 atoms and is 10.9 × 10.9 Å in the plane. It repeats 18 Å of Si₀.₅Ge₀.₅ and 12 Å of amorphous SiO₂, with no vacuum. In the plane the Si₀.₅Ge₀.₅ has r²SCAN's lattice constant of Si (a = 5.444 Å). The alloy is ordered, but its atoms that bond to the film's anions are all Si, and so are those that bear H. Its band edges are those of a 16-atom cell, which in r²SCAN lay within 0.06 eV (about 10% of the gap) of the mean of six random 64-atom ones. The film is one small, fully bonded network of about 2.2 g/cm³, which stands in for the glass. The channel's atoms with one, two and three bonds to O number 2, 5 and 2 at interface 1, and 2, 5 and 0 at interface 2. The cell has the bonds of a model of SiO₂ on Si(001). That is one of 48 networks that were annealed by switching bonds under a model of springs, with six H atoms on chosen sorts of site. The learned potential PET-MAD relaxed the lowest, and r²SCAN chose among eight for a low energy, a clean gap, a small field in the channel and a usual density. The cell was aged until 47 anneals and pushes with PET-MAD proposed nothing that r²SCAN put 0.01 eV lower. r²SCAN then relaxed its atoms and its period. A real interface has many local structures, and this is only one. The disorder of so small a cell leaves a built-in field of about 0.5 V/nm in the film, in HSE06, which shifts its levels with depth.", "method": "Plane-wave PAW DFT in our DFT code, with waves that fade out about a cutoff of 510 eV and end at 561, the one k-point (¼, ¼, ¼) and 0.01 eV of Gaussian smearing. The meta-GGA r²SCAN and the screened hybrid HSE06 each relaxed all the atoms, at a fixed lattice. The learned potential PET-MAD, which knows no charge, relaxed 10 starts of the bare defect and 62 with the passivant, and proposed their forms. Rough neutral single points, and then the relaxed states' orbitals, suggested which charges could be stable with the Fermi level between about -1.6 and 2.5 eV on HSE06's scale below. No charge past ±4 was tried, nor past ±2 in a cell that differs from the clean one only by an O atom or an added H. r²SCAN relaxed the likeliest forms, and any that were built by rule, with the charge +1, 0 or −1 when bare and +2, +1 or 0 with the passivant. In each charge that the passivated one held, it also relaxed any new form among the lowest two that another learned potential found from those forms and 32 or more distortions. For the passivated defect that search had two rounds, whose starts and forms are counted together, repeats included. The second had more and other distortions, and handed up to twice as many forms to r²SCAN. HSE06 relaxed the lowest of them, and further starts. Each charge's lowest state was then solved again with a free spin and a search for lower electronic states. A charge counts only if it stays at the defect, and its periodic images are removed by this study's own solution of Komsa and Pasquarello's model for layered dielectrics. The single points are only of the charges that HSE06 holds. So small a cell can't show a shallow level. A layer's band edges are calculated apart, in the same functional on a k-mesh, and lined up by the potential at its inner atoms. They are the bulk material's, and lack a thin layer's confinement, though a monolayer's are those of the lone sheet. A crystal's have r²SCAN's shift from spin–orbit coupling, which nothing else has, and a glass's lie in the tails of its bands. No energy has vibrations or temperature.", "known_errors": "Against 10 measured activation energies of H₂'s reaction with dangling bonds and of the H's loss, with zero-point terms, HSE06 was 0.35 eV off on average (16% of their size). That missed our marks, but beat predicting no change between like cases. The others' mean misses were: HISS 0.36 eV (17%), r²SCAN 0.39 eV (18%). At the Si and Ge of a channel, its barriers counted from H₂ in the gas were on average 0.33 eV too low (21%), and its energies to free an H atom 0.48 eV too high (18%). Some of the measured barriers count from H₂ dissolved in the oxide, which could move that first error by 0.1 eV (6%) either way. Those are all in Si, SiGe, SiC or SiO₂, and no other material's, passivant's or step's energy was checked. r²SCAN's anharmonic X–H stretches were on average 2.6% from 12 measured ones, some of them on free surfaces. That failed our check, as it did no better between like cases than predicting no change. Against 10 measured levels of dangling bonds at Si and SiC under SiO₂, HSE06 was 0.58 eV off on average (28% of the gap). That failed our check, as it did no better between like cases than predicting no change. On Si its +1/0 levels were on average 0.31 eV too low (28%), and its 0/−1 levels 0.13 eV too high (12%). On SiC those of a C adatom over a second-layer C, which may not be the measured centre, were 2.01 eV too high (62%). Against 46 measured levels of main-group defects in bulk crystals, placed in the middle of such stacks' channels, HSE06 gave a value for 43, and was 0.13 eV off on average (7% of the gap). That missed our marks, but beat predicting no change between like cases. Against 24 measured levels of transition metals placed likewise, HSE06 was 0.18 eV off on average (13% of the gap). That passed our check. Against 9 measured levels in insulators, which are less surely assigned, HSE06 gave a value for 7, and was 0.54 eV off on average (8% of the insulator's calculated gap), mostly too low. That missed our marks, but beat predicting no change between like cases. Against 36 measured valence offsets at insulators, HSE06 was 0.73 eV off on average (36% of their size), mostly too low. That missed our marks, but beat predicting no change between like cases. HSE06's isotropic hyperfine couplings were a median of 22% from 9 measured ones. That missed our marks, but beat predicting no change between like cases. This stack's HSE06 barrier for electrons from Si₀.₅Ge₀.₅ into amorphous SiO₂, as a mean over its interfaces, is 0.70 eV (23%) under one laboratory's measurement. A 4×4 k-mesh moved r²SCAN's formation energies of seven defects by up to 0.03 eV (about 1%) in a stack on Si that is 12 Å wide, and a Si vacancy's by 0.18 eV (about 5%) in one of 11 Å. The search for forms had one round unless the method says two, and it can miss a lower one, above all in a glass. After one round, a harder search put some charge over 0.1 eV lower in r²SCAN in 18 of 70 random defects, by 0.55 eV on average (19% of those formation energies) and up to 1.3. After two, a third round did so in 8 of 50 others, by 0.47 eV on average (23% of those formation energies) and up to 1.0. A state with fewer than two unpaired electrons had our DFT code's light search for lower electronic states, and its standard one lowered none of 180 such states. In 139 defects, VASP's r²SCAN levels on the same structures differed by 0.02 eV on average (0.8% of the first layer's HSE06 gap). In 73 cases drawn at random, a wider search from another seed found a passivated form over 0.1 eV lower in r²SCAN for 21, by up to 3.44 eV (74% of its binding energy). In 69 cases, VASP's r²SCAN binding energy on the same structures differed by 0.03 eV on average (0.5%).", "notes": ["The stack was built round an H atom at this site, so a larger passivant may have less room than one that was there as the insulator grew.", "In each charge the search preferred forms in which the passivant stays as a cap on that atom. One with other bonds can be lower.", "Bare: At a level outside the gap of Si₀.₅Ge₀.₅, one of the two charges would in time give its carrier to those bands. It stays at the defect here, since this thin cell's gap is wider or its own atoms hold it.", "With the passivant: Other charges were tried only in r²SCAN, which gave none that HSE06 took up. This cell can't show a shallow level.", "With the passivant: The defect may have further levels in its own layer's wider gap, since a charge whose orbital lies in the bands of Si₀.₅Ge₀.₅ can't be kept on it here."], "conventions": "Edges, levels and orbitals count from each functional's own valence edge of Si₀.₅Ge₀.₅, where that layer comes nearest to the bare defect. A built-in field makes that edge vary with depth, which moves any energy that changes the charge. A binding energy is what it takes to remove the passivant, and a reaction energy is negative where passivation gives energy off. An energy at an edge or at mid-gap has the Fermi level there in Si₀.₅Ge₀.₅, and each defect in its lowest held charge. Atoms keep their numbers in the clean stack, added ones follow those, and z runs across the layers. Each near atom is at its periodic image nearest the defect, so a bond may cross the cell's edge. An IAO charge is an atom's charge in our DFT code's intrinsic atomic orbitals.", "band_edges_eV": {"HSE06": {"Si₀.₅Ge₀.₅": {"valence": 0.0, "conduction": 0.74}, "amorphous SiO₂": {"valence": -3.99, "conduction": 3.48}}, "HISS": {"Si₀.₅Ge₀.₅": {"valence": 0.0, "conduction": 0.98}, "amorphous SiO₂": {"valence": -4.53, "conduction": 4.01}}, "TASK": {"Si₀.₅Ge₀.₅": {"valence": 0.0, "conduction": 0.72}, "amorphous SiO₂": {"valence": -3.8, "conduction": 4.69}}, "r²SCAN": {"Si₀.₅Ge₀.₅": {"valence": 0.0, "conduction": 0.42}, "amorphous SiO₂": {"valence": -3.37, "conduction": 2.99}}, "G₀W₀ from HSE06, in the bulk crystal, on HSE06's scale, with no like correction to the defect's levels": {"known_error": "G₀W₀'s edges aren't shown to be better than the hybrids'. It has no vertex terms or vibrations, its gap of Si is 1.41 eV, or 26% over the 1.12 measured at room temperature, and a start from r²SCAN made seven crystals' gaps 6 to 15% narrower.", "Si₀.₅Ge₀.₅": {"valence": -0.55, "conduction": 0.43}}}, "binding_energy_eV": {"against a free NH₂ radical": {"with both in charge 0": {"HSE06": 3.68, "HISS": 3.79, "r²SCAN": 3.7}, "at the valence edge": {"HSE06": 3.68, "HISS": 3.79, "r²SCAN": 3.7}, "at mid-gap": {"HSE06": 3.62, "HISS": 3.79, "r²SCAN": 3.59}, "at the conduction edge": {"HSE06": 3.25, "HISS": 3.43, "r²SCAN": 3.38}}}, "reaction_energy_at_mid-gap_eV": {"exchanging atoms with N₂ molecules and H₂ molecules": {"HSE06": -2.14, "HISS": -2.44, "r²SCAN": -2.11}, "from NH₃, giving off 1/2 H₂": {"HSE06": -1.03, "HISS": -1.21, "r²SCAN": -1.12}}, "effect on the gap of Si₀.₅Ge₀.₅": {"bare, it has a deep level in the gap; with the passivant, it is neutral across the gap": ["HSE06", "HISS", "r²SCAN"]}, "lowest_held_charges_as_the_Fermi_level_rises_through_that_gap": {"bare": {"HSE06": ["0", "−1"], "HISS": ["0", "−1"], "TASK": ["0", "−1"], "r²SCAN": ["0", "−1"]}, "passivated": {"HSE06": ["0"], "HISS": ["0"], "r²SCAN": ["0"]}}, "charge_transition_levels_eV": {"bare": {"+1/0": {"HSE06": -0.37, "HISS": -0.34, "TASK": -0.56}, "0/−1": {"HSE06": 0.3, "HISS": 0.62, "TASK": 0.09, "r²SCAN": 0.1}}, "passivated": "No deep level was found."}, "agreement_of_the_functionals": {"spread_of_the_binding_energy_at_mid-gap": "0.20 eV, or 6% of HSE06's binding energy", "all_give_the_reaction_with_the_elements_one_sign": true, "all_give_one_effect_on_the_gap": true}, "bare_at_mid-gap_in_HSE06": [{"charge": "−1", "net_spin_moment_mu_B": 0, "atoms": [{"atom": "Si100", "bonds_angstrom": {"Si105": 2.309, "Si92": 2.338, "Ge93": 2.435}, "bond_angles_degrees": [90.0, 100.4, 102.4], "iao_charge": -0.28, "iao_charge_in_the_clean_stack": 0.06}], "largest_move_of_a_host_atom_angstrom": {"within 5 Å": 0.42, "beyond": 0.05}, "localised_orbitals": [{"eV": -0.02, "spin": "both", "filling": 1.0, "share_on_the_near_atoms": 0.61, "largest_shares": {"Si100": 0.31, "Si105": 0.06, "Ge103": 0.05}}], "included_correction_for_periodic_images_eV": 0.05}], "passivated_in_HSE06": [{"charge": "0", "net_spin_moment_mu_B": 0, "atoms": [{"atom": "N209", "bonds_angstrom": {"H210": 1.004, "H211": 1.008, "Si100": 1.706}, "bond_angles_degrees": [111.5, 119.4, 121.4], "iao_charge": -0.92}, {"atom": "H210", "bonds_angstrom": {"N209": 1.004}, "iao_charge": 0.3}, {"atom": "H211", "bonds_angstrom": {"N209": 1.008}, "iao_charge": 0.32}, {"atom": "Si100", "bonds_angstrom": {"N209": 1.706, "Si105": 2.29, "Si92": 2.323, "Ge93": 2.42}, "bond_angles_degrees": [99.4, 104.6, 109.0, 110.5, 116.4, 116.7], "iao_charge": 0.45, "iao_charge_in_the_clean_stack": 0.06}], "new_bonds_angstrom": {"Si100–N209": 1.71, "N209–H210": 1.0, "N209–H211": 1.01}, "largest_move_of_a_host_atom_angstrom": {"within 5 Å": 0.11, "beyond": 0.09}, "included_correction_for_periodic_images_eV": 0.0, "near_atoms_angstrom": {"N209": [-0.15, -0.02, 0.15], "H210": [-0.95, 0.44, -0.26], "H211": [0.17, 0.47, 0.97], "Si100": [0.92, -0.89, -0.85], "O107": [-2.06, 1.37, -1.69], "Si105": [2.35, -1.94, 0.61], "Si92": [-0.25, -2.25, -2.32], "O174": [2.9, -0.62, 1.44], "Ge93": [2.53, 0.42, -2.1], "O108": [-0.84, 3.17, -0.62], "O197": [-2.8, 1.77, 0.74], "Si97": [-2.34, 2.54, -0.6], "O172": [1.58, 1.23, 2.95], "O192": [-2.38, 0.39, 2.91], "O200": [1.79, -2.96, 1.78], "Si135": [2.59, -0.04, 2.93], "Si89": [-3.04, 0.3, -2.45], "Si90": [-0.07, 3.46, -2.1], "Si99": [-1.23, -3.86, -0.92], "Si138": [-3.06, 1.75, 2.33], "O196": [-3.96, -1.5, 0.35], "O157": [0.18, 3.4, 3.22], "Si127": [1.65, 2.78, 3.42]}}], "hydrogen's_vibrations_in_r²SCAN": {"charge": "0", "stretches_with_only_that_bond's_atoms_moving_per_cm": [{"bond": "N209–H211", "length_angstrom": 1.01, "with_H": {"harmonic": 3569, "anharmonic_fundamental": 3423}, "with_D": {"harmonic": 2608, "anharmonic_fundamental": 2529}}]}, "higher_forms_with_the_passivant": {"charge 0": {"r²SCAN": [{"eV_higher": 0.04, "net_spin_moment_mu_B": 0, "new_bonds_angstrom": {"Si100–N209": 1.71, "N209–H210": 1.01, "N209–H211": 1.01}}]}}, "charges_tried_and_not_held_with_the_passivant": {"r²SCAN": {"+2": "a hole lay in the stack's own filled states, wholly or in part", "+1": "a hole lay in the stack's own filled states, wholly or in part"}}, "run_times": ["r²SCAN relaxation in our DFT code, 6 runs (207 to 208 atoms): 57 to 195 s each on 16 vCPUs (AMD EPYC).", "search of the defect's forms with the learned potential PET-MAD, 3 runs (207 to 210 atoms): 131 to 575 s each on 16 vCPUs (AMD EPYC, Intel Xeon).", "r²SCAN single point with a search for lower states in our DFT code, 5 runs (207 to 208 atoms): 113 to 352 s each on 16 vCPUs (AMD EPYC).", "r²SCAN rough single points on the proposed forms in our DFT code, 5 runs (207 to 210 atoms): 35 to 124 s each on 16 vCPUs (AMD EPYC 9755, Intel Xeon, Intel Xeon 6975P-C).", "HSE06 relaxation in our DFT code (208 atoms): 292 s on 16 vCPUs (AMD EPYC).", "HSE06 single point with a search for lower states in our DFT code, 3 runs (207 to 208 atoms): 31 to 33 s each on one H200.", "HSE06 relaxation in our DFT code, 2 runs (207 atoms): 13 to 28 s each on one H200.", "HSE06 relaxation in our DFT code, 2 runs (207 to 210 atoms): 17 to 24 s each on one H100.", "HSE06 single point with a search for lower states in our DFT code, 2 runs (207 to 210 atoms): 35 to 40 s each on one H100.", "HISS single point with a search for lower states in our DFT code, 3 runs (207 atoms): 61 to 65 s each on one H200.", "HISS single point with a search for lower states in our DFT code, 2 runs (208 to 210 atoms): 49 to 64 s each on one H100.", "TASK single point with a search for lower states in our DFT code, 4 runs (207 to 208 atoms): 99 to 508 s each on 16 vCPUs (AMD EPYC).", "r²SCAN relaxation in our DFT code, 10 runs (210 atoms): 12 to 39 s each on one H100.", "relaxations with a learned potential, and not DFT, 2 runs (210 atoms): 10 to 24 s each on one shared H100.", "r²SCAN single point with a search for lower states in our DFT code (210 atoms): 16 s on one H100.", "r²SCAN displacements of hydrogen in our DFT code (210 atoms): 299 s on 16 vCPUs (Intel Xeon 6975P-C)."]}